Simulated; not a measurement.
{"formula": "LaZnB5O10", "space_group": "P2_1/c", "property": "dielectric response", "method": {"name": "r²SCAN perturbation theory, at 0 K", "program": "dft", "known_error": "In our tests against measurements, in r²SCAN, electronic permittivities of main-group and closed-shell compounds were typically 4% too high (65 crystals), and static ones under 20 were 4% off (85, mostly measured at room temperature)."}, "notes": ["The indices and the reflectance, at normal incidence, hold well below the gap and above the vibrations, and the polarisability is by Clausius and Mossotti's relation. A single permittivity is a mean over directions, and the single index and the reflectance follow from the mean electronic permittivity. The principal indices are listed lowest first, and the birefringence is their spread.", "Tensors have x along a and y in the plane of a and b, and a Born tensor is that of the atom at its site's listed position, with a row for each direction of the field. An element's sites are numbered in the structure's order.", "The listed frequencies are harmonic, at Γ and transverse, with each degenerate set given once. Stability away from Γ wasn't calculated.", "The remaining notes are on the crystal's structure and ground state.", "The gap in r²SCAN is typically 20 to 30% too narrow, by our tests."], "structure": {"cell": {"a": 8.783, "b": 7.61, "c": 12.674, "beta": 131.26}, "sites": [["La", "4e", 0.0537, 0.1842, 0.2348], ["Zn", "4e", 0.4903, 0.5877, 0.8802], ["B", "4e", 0.0957, 0.6728, 0.6103], ["B", "4e", 0.1576, 0.5945, 0.0071], ["B", "4e", 0.2683, 0.0345, 0.0521], ["B", "4e", 0.3559, 0.5832, 0.2671], ["B", "4e", 0.4888, 0.1847, 0.9156], ["O", "4e", 0.0306, 0.7202, 0.9916], ["O", "4e", 0.085, 0.108, 0.9152], ["O", "4e", 0.1207, 0.5391, 0.8915], ["O", "4e", 0.2146, 0.7195, 0.2397], ["O", "4e", 0.2281, 0.5224, 0.6433], ["O", "4e", 0.3184, 0.6253, 0.5098], ["O", "4e", 0.3221, 0.5373, 0.1384], ["O", "4e", 0.3273, 0.0805, 0.8136], ["O", "4e", 0.4389, 0.1531, 0.4328], ["O", "4e", 0.44, 0.1545, 0.1276]], "relaxed_in": "r²SCAN", "starting_structure": "a measured one from the Crystallography Open Database"}, "values": {"static_permittivity": 9.63, "electronic_permittivity": 3.23, "ionic_permittivity": 6.4, "refractive_index": 1.8, "principal_refractive_indices": [1.771, 1.808, 1.816], "birefringence": 0.045, "reflectance_below_the_gap": 0.081, "electronic_polarisability_Å3_per_formula_unit": 16.2, "static_permittivity_tensor": [[9.18, 0, 1.14], [0, 9.07, 0], [1.14, 0, 10.7]], "electronic_permittivity_tensor": [[3.14, 0, 0.02], [0, 3.27, 0], [0.02, 0, 3.3]], "born_charges_e": [{"site": "La", "mean": 4.17, "tensor": [[3.93, 0.12, 0.03], [0.1, 4.23, -0.37], [-0.03, -0.31, 4.36]]}, {"site": "Zn", "mean": 2.39, "tensor": [[2.12, -0.08, -0.07], [-0.12, 2.62, -0.08], [-0.01, -0.06, 2.42]]}, {"site": "B1", "mean": 2.45, "tensor": [[2.53, 0.22, -0.13], [0.18, 2.49, -0.01], [0.01, -0.07, 2.32]]}, {"site": "B2", "mean": 2.25, "tensor": [[1.85, -0.51, -0.12], [-0.7, 1.91, -0.08], [-0.29, 0.07, 3.0]]}, {"site": "B3", "mean": 2.59, "tensor": [[2.78, 0.03, 0.09], [0.11, 2.35, -0.01], [0.13, -0.14, 2.64]]}, {"site": "B4", "mean": 2.53, "tensor": [[2.25, -0.07, -0.1], [0.01, 2.61, -0.23], [-0.08, -0.11, 2.74]]}, {"site": "B5", "mean": 2.17, "tensor": [[2.2, -0.66, 0.79], [-0.6, 2.56, 0.4], [0.8, 0.38, 1.74]]}, {"site": "O1", "mean": -1.78, "tensor": [[-1.63, 0.6, 0.44], [0.6, -1.8, -0.18], [0.45, -0.28, -1.93]]}, {"site": "O2", "mean": -1.95, "tensor": [[-2.0, 0.32, -0.27], [0.23, -1.78, 0.4], [-0.23, 0.37, -2.07]]}, {"site": "O3", "mean": -2.06, "tensor": [[-1.4, 0.46, 0.41], [0.56, -2.23, -0.41], [0.56, -0.44, -2.55]]}, {"site": "O4", "mean": -1.87, "tensor": [[-1.98, 0.28, -0.07], [0.3, -1.86, 0.42], [-0.13, 0.38, -1.76]]}, {"site": "O5", "mean": -1.87, "tensor": [[-2.13, 0.44, 0.36], [0.42, -1.72, -0.04], [0.29, -0.1, -1.76]]}, {"site": "O6", "mean": -1.81, "tensor": [[-2.09, -0.63, -0.57], [-0.58, -1.78, 0.05], [-0.57, 0.04, -1.56]]}, {"site": "O7", "mean": -1.76, "tensor": [[-1.51, 0.35, 0.24], [0.34, -1.19, 0.25], [0.2, 0.1, -2.59]]}, {"site": "O8", "mean": -1.76, "tensor": [[-1.46, 0.4, -0.34], [0.36, -2.24, -0.61], [-0.33, -0.66, -1.57]]}, {"site": "O9", "mean": -1.89, "tensor": [[-1.68, -0.31, -0.11], [-0.38, -2.32, 0.18], [-0.14, 0.21, -1.67]]}, {"site": "O10", "mean": -1.8, "tensor": [[-1.78, -0.31, -0.59], [-0.31, -1.84, -0.15], [-0.62, -0.04, -1.78]]}], "infrared_active_frequencies_cm-1": [93, 108, 109, 119, 126, 130, 144, 146, 157, 162, 167, 170, 189, 200, 202, 206, 211, 230, 232, 246, 246, 263, 268, 299, 301, 313, 318, 335, 345, 353, 354, 359, 385, 388, 388, 414, 421, 433, 436, 451, 460, 465, 489, 507, 513, 529, 529, 573, 575, 578, 602, 623, 630, 634, 639, 642, 666, 669, 695, 699, 700, 722, 728, 744, 748, 768, 786, 829, 844, 863, 872, 884, 885, 900, 912, 920, 938, 955, 961, 969, 974, 989, 1000, 1034, 1057, 1067, 1075, 1097, 1100, 1123, 1129, 1282, 1288, 1347, 1347, 1373, 1380, 1417, 1462], "permittivity_that_each_adds": [0.0, 0.1, 0.77, 0.09, 0.07, 0.19, 0.41, 0.05, 0.16, 0.36, 0.02, 0.31, 0.08, 0.37, 0.02, 0.45, 0.71, 0.02, 0.05, 0.12, 0.02, 0.01, 0.08, 0.01, 0.02, 0.04, 0.04, 0.0, 0.03, 0.0, 0.01, 0.01, 0.06, 0.0, 0.02, 0.0, 0.02, 0.01, 0.0, 0.0, 0.05, 0.0, 0.01, 0.0, 0.01, 0.0, 0.01, 0.0, 0.01, 0.01, 0.09, 0.0, 0.03, 0.02, 0.01, 0.02, 0.0, 0.0, 0.04, 0.02, 0.01, 0.01, 0.01, 0.01, 0.0, 0.0, 0.0, 0.01, 0.01, 0.0, 0.11, 0.2, 0.18, 0.02, 0.02, 0.11, 0.03, 0.1, 0.03, 0.0, 0.01, 0.01, 0.0, 0.0, 0.0, 0.0, 0.01, 0.03, 0.06, 0.06, 0.01, 0.03, 0.07, 0.02, 0.01, 0.07, 0.01, 0.03, 0.0], "other_optical_frequencies_cm-1": [88, 94, 99, 103, 110, 119, 132, 138, 149, 153, 155, 175, 176, 179, 181, 198, 198, 216, 219, 219, 229, 232, 247, 249, 256, 271, 280, 296, 306, 307, 309, 318, 325, 330, 363, 364, 402, 407, 409, 418, 439, 443, 453, 460, 496, 499, 513, 518, 530, 544, 552, 563, 569, 604, 607, 621, 650, 652, 657, 674, 674, 693, 698, 712, 721, 745, 752, 760, 765, 796, 798, 844, 851, 879, 880, 890, 900, 915, 919, 956, 956, 957, 962, 995, 1007, 1018, 1028, 1053, 1074, 1077, 1095, 1095, 1103, 1129, 1304, 1305, 1328, 1336, 1375, 1389, 1412, 1415], "highest_polar_longitudinal_frequency_cm-1": 1466}, "ground_state": {"method": "r²SCAN", "program": "dft", "energy_above_hull_meV_per_atom": 0, "magnetic_order": "none"}, "notes_on_the_results": {"notes": ["Of the 6.40 that the ions add to the mean permittivity, 0.77 comes from the vibration at 109 cm⁻¹ (kinetic energy 59% Zn, 24% La and 13% O) and 0.71 from that at 211 cm⁻¹ (47% O and 38% Zn). The lowest vibration that adds 0.1 or more is at 108 cm⁻¹ (33% Zn, 30% La and 30% O), and adds 0.10. The polar vibrations' mean frequency, weighted by what each adds and taken over inverse squares, is 180 cm⁻¹.", "The lowest optical vibration's kinetic energy is 67% La and 25% O, and the highest one's 72% B and 28% O.", "The structure's symmetry forbids piezoelectricity."]}, "run_times": {"this_property": ["r²SCAN DFPT Γ-point phonons, permittivity and Born charges with their ground state (68 atoms, 3×3×3 k-mesh, further k-points of its own for the field's response): 4.3 min on 16 vCPUs (AMD EPYC)."]}}